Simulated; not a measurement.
{"formula": "Li2In2SiS6", "space_group": "Cc", "property": "relaxed structure and ground state", "method": {"name": "r²SCAN+D4", "program": "dft", "in_general": "The crystal is relaxed with density functional theory in a plane-wave PAW code, using r²SCAN+D4, with spin. That is r²SCAN, a meta-GGA functional, with the D4 correction for dispersion forces. DFT starts from a learned potential's guess (PET-MAD or PET-OMat) where that lies near the starting structure, and from the starting structure too where the guess goes far. A few collinear magnetic orders are tried wherever a moment survives, and the relaxation keeps the starting symmetry unless such an order lowers it. All this is at 0 K, for perfectly ordered crystals, without zero-point energy, spin–orbit coupling or a Hubbard U. D4 adds an attraction between pairs of atoms, whose strength goes by their elements, their numbers of neighbours and their estimated charges, and a term for triples. For many elements the pairs' strength can change abruptly with the number of neighbours, which put steps of up to 40 meV per atom in the energies of their measured crystals as we scaled the cells. Such steps turned up with Be, Na, Mg, K, Ca, Cr, Mn, Fe, Co, Ni, Rb, Sr, Tc, Ru, Pd, In, Sn, Cs, Ba, Eu, Re, Os, Tl and Pb, though seldom with some of them. Smaller ones, of up to about 7 meV per atom, also turned up with some of the other elements, most often Mo and W."}, "notes": ["The dispersion term of r²SCAN+D4 can change abruptly with an atom's number of neighbours. As we scaled measured crystals' cells, this put steps of up to 8 meV per atom in the energies of some with In. We didn't check this crystal or its elements' references for such a step. One could make its cell and energy wrong."], "values": {"volume_Å3_per_atom": 21.89, "density_g_per_cm3": 3.2, "formation_energy_eV_per_atom": -1.047, "band_gap_eV": 2.64, "least_direct_gap_eV": 2.64, "magnetic_order": "none"}, "structure": {"cell": {"a": 12.111, "b": 7.008, "c": 12.091, "beta": 110.21}, "sites": [["Li", "4a", 0, 0.102, 0], ["Li", "4a", 0.2086, 0.2957, 0.66], ["In", "4a", 0.0226, 0.4005, 0.3099], ["In", "4a", 0.3436, 0.0708, 0.0049], ["Si", "4a", 0.2745, 0.2338, 0.2485], ["S", "4a", 0.0169, 0.2529, 0.4931], ["S", "4a", 0.1997, 0.2606, 0.0633], ["S", "4a", 0.2058, 0.0148, 0.799], ["S", "4a", 0.2274, 0.4789, 0.325], ["S", "4a", 0.395, 0.2317, 0.6187], ["S", "4a", 0.4597, 0.2444, 0.3037]], "relaxed_in": "r²SCAN+D4", "starting_structure": "a measured one from the Crystallography Open Database", "before_relaxation": {"space_group": "Cc", "cell": {"a": 12.074, "b": 7.022, "c": 12.08, "beta": 110.06}, "sites": [["Li", "4a", 0, 0.0979, 0], ["Li", "4a", 0.2106, 0.3069, 0.6538], ["In", "4a", 0.0235, 0.402, 0.3089], ["In", "4a", 0.3443, 0.0703, 0.0039], ["Si", "4a", 0.2761, 0.2326, 0.2491], ["S", "4a", 0.0171, 0.2553, 0.4912], ["S", "4a", 0.2023, 0.2611, 0.0637], ["S", "4a", 0.2066, 0.0141, 0.7994], ["S", "4a", 0.2287, 0.4776, 0.3252], ["S", "4a", 0.397, 0.2287, 0.6183], ["S", "4a", 0.4616, 0.2431, 0.3035]]}}, "measured": ["Measured at an unlisted temperature: a = 12.074 Å, b = 7.022 Å, c = 12.080 Å and β = 110.06° (Yin et al., Inorganic Chemistry, 2012; COD 4329223). The relaxed volume is 0.1% larger. In the measured cell, the relaxed fractional coordinates put every atom within 0.11 Å of its measured place."], "notes_on_the_results": {"notes": ["Relaxed Li₂In₂SiS₆: space group Cc, 22 atoms in the primitive cell, 21.89 Å³ per atom, 3.20 g/cm³", "Neighbours: Li1 and Li2 have 4 S at 2.49 to 2.60 Å [LiS₄, with angles of 87 to 123°]. In1 and In2 have 4 S at 2.47 to 2.52 Å [InS₄, with angles of 94 to 119°]. Si has 4 S (3 at 2.11 and 1 at 2.12 Å) [SiS₄ tetrahedron, angles 105 to 115°]. S1 and S5 have 2 In at 2.47 to 2.49 Å and 2 Li at 2.50 to 2.51 Å. S2, S3, S4 and S6 have 1 Si at 2.11 to 2.12 Å, 1 In at 2.48 to 2.52 Å and 1 Li at 2.49 to 2.60 Å. The shortest Li–Si distance is 3.47 Å, In–Si 3.52 Å, In–In 3.72 Å, Li–In 3.80 Å and Li–Li 3.81 Å.", "DFT ends in this structure both from the starting structure and from a learned potential's guess.", "Formation energy: −1.047 eV per atom, from bcc Li (space group Im-3m), fcc In (space group Fm-3m, not its usual form), Si (space group Fd-3m) and orthorhombic S₈ (space group Fddd).", "Magnetism: no moments survive from a start with parallel spins.", "Band gap (r²SCAN+D4): 2.64 eV, direct, at Γ."]}, "run_times": {"this_calculation": ["The learned potential PET-MAD, first guess at the structure, which DFT may not use (22 atoms): 13 s on 4 vCPUs (AMD EPYC).", "r²SCAN+D4 single point, 3 runs (22 atoms): from 11 s (24 k-points, spin-polarised) to 21 s (81 k-points) on 16 vCPUs, summing to 43 s.", "r²SCAN+D4 relaxation, 2 runs (22 atoms): 10 s (15 k-points, 5 steps) and 28 s (24 k-points, 6 steps) on 16 vCPUs.", "r²SCAN+D4 single point with band energies (22 atoms, 24 k-points, bands at 54 k-points): 11 s on 16 vCPUs (AMD EPYC).", "r²SCAN+D4 single point with band energies (22 atoms, 24 k-points, bands at 5 k-points): 33 s on 4 vCPUs (Intel Xeon).", "Together these used 28 vCPU-minutes."]}}